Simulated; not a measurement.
{"formula": "LaAu4Si2", "space_group": "Cmmm", "property": "relaxed structure and formation energy", "method": {"name": "r²SCAN", "program": "our DFT code", "known_error": "On alloys and other crystals with few anions or none in our tests, it missed measured formation enthalpies by 0.05 eV per atom and volumes by 1.5% on average. Its competing phases and elements may have used any of our builds. Put on one zero, their energies agreed within 0.13 meV per atom in nine of ten, but about one magnetic run in fifty ended in another state."}, "notes": ["A learned potential took the relaxation's first steps, and DFT finished it. No distortion of lower symmetry was looked for, except any that an order of spins or orbitals brings, so the crystal may be unstable against one.", "The values with spin–orbit coupling rest on a further run, with no atom moved. All the others leave it out. In our tests on six compounds, our DFT code and VASP differed by 0.01 eV per atom on average in the coupling's effect on the formation energy.", "The hull is built from a list of measured and predicted phases of these elements, in the same method. Most of those were relaxed by a learned potential and then loosely by DFT, which in a few left the potential's cell as it was.", "In our tests the cohesive energies of 22 transition metals missed by 0.4 eV per atom on average, and a compound carries its elements' errors in proportion.", "The states at the Fermi level are averaged over about 0.1 eV.", "A label such as Au1 counts that element's sites, in the structure's order.", "The formation energy is relative to double hcp La, fcc Au and diamond Si.", "Our list of phases has no other structure of this formula, so none was compared."], "structure": {"cell": {"a": 4.422, "b": 13.626, "c": 4.437}, "sites": [["La", "2a", 0, 0, 0], ["Au", "4i", 0, 0.3246, 0], ["Au", "4j", 0, 0.1753, 0.5], ["Si", "4j", 0, 0.4111, 0.5]], "relaxed_in": "r²SCAN", "before_relaxation": {"source": "a calculated one from the Alexandria database", "space_group": "Cmmm", "cell": {"a": 4.437, "b": 13.747, "c": 4.464}, "sites": [["La", "2a", 0, 0, 0], ["Au", "4i", 0, 0.3255, 0], ["Au", "4j", 0, 0.1749, 0.5], ["Si", "4j", 0, 0.4124, 0.5]]}}, "values": {"formation_energy_eV_per_atom": -0.532, "energy_above_hull_meV_per_atom": 0, "cohesive_energy_eV_per_atom": 4.38, "band_gap_eV": 0.0, "states_at_fermi_level_per_eV_per_atom": 0.31, "unenhanced_sommerfeld_coefficient_mJ_per_K2_per_mol_of_atoms": 0.73, "density_g_per_cm3": 12.21, "volume_Å3_per_atom": 19.1, "magnetic_order": "none", "formation_energy_with_spin_orbit_eV_per_atom": -0.544, "band_gap_with_spin_orbit_eV": 0.0, "states_at_fermi_level_with_spin_orbit_per_eV_per_atom": 0.32, "dimensions_of_bonding": 3, "is_polar": false, "nearest_neighbours_Å": {"Si–Si": 2.42, "Au–Si": 2.5, "La–Au": 3.26}, "neighbours": {"La": "8 Au at 3.26 Å and 8 Si at 3.36 Å", "Au1": "2 Si at 2.51 Å (124° apart), 8 Au (2 at 3.00, 2 at 3.01 and 4 at 3.13 Å) and 2 La at 3.26 Å", "Au2": "2 Si at 2.50 Å (124° apart), 8 Au (4 at 3.01 and 4 at 3.13 Å) and 2 La at 3.26 Å [1 more Si at 3.21 Å]", "Si": "1 Si at 2.42 Å, 4 Au (2 at 2.50 and 2 at 2.51 Å) and 4 La at 3.36 Å [1 more Au at 3.21 Å]"}, "lowest_mixture_of_other_formulas": [{"formula": "La2Au6Si3", "space_group": "P-62m", "share_of_atoms": 0.524, "formation_energy_eV_per_atom": -0.641, "structure_is_from": "Alexandria"}, {"formula": "LaAu6Si2", "space_group": "P4/mmm", "share_of_atoms": 0.429, "formation_energy_eV_per_atom": -0.4, "structure_is_from": "Alexandria"}, {"formula": "Si", "share_of_atoms": 0.048}], "energy_above_that_mixture_meV_per_atom": -25}, "notes_on_the_results": {"notes": ["The relaxed crystal is itself among the listed phases, one built by analogy with a form of CeAu₄Si₂.", "No lower state came from starting with parallel spins."]}, "run_times": {"relaxation_and_ground_state": ["The learned potential PET-MAD, first guess at the structure, which DFT may not use (7 atoms): 10 s on 4 vCPUs (Intel Xeon).", "Our DFT code, r²SCAN single point (7 atoms, 75 k-points, spin-polarised): 11 s on 4 vCPUs (AMD EPYC).", "Our DFT code, r²SCAN relaxation (7 atoms, 270 k-points, 6 steps): 23 s on 4 vCPUs (AMD EPYC).", "Our DFT code, r²SCAN relaxation (7 atoms, 672 k-points, 6 steps): 16 s on 16 vCPUs (AMD EPYC).", "Our DFT code, r²SCAN single point, 4 runs (7 atoms): from 8 s (240 k-points, light settings) to 17 s (672 k-points) on 4 vCPUs (AMD EPYC), summing to 48 s.", "Our DFT code, r²SCAN single point with band energies (7 atoms, 336 k-points, bands at 286 k-points): 10 s on 16 vCPUs (AMD EPYC).", "Our DFT code, r²SCAN single point with density of states (7 atoms, 189 k-points, 1,512-point k-mesh for the density of states): 10 s on 16 vCPUs (AMD EPYC).", "Our DFT code, r²SCAN+SOC single point with density of states (7 atoms, 189 k-points, 1,512-point k-mesh for the density of states): 25 s on 16 vCPUs (AMD EPYC).", "Together these used 22 vCPU-minutes."]}}